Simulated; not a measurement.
{"film": "amorphous In–Ga oxide (In:Ga = 3:1)", "defect": "one H in an oxygen vacancy", "method": "Plane-wave PAW DFT in VASP 6.6.1, with the potentials In_d, Ga_d_GW, Zn, O and H, at 450 eV, in a periodic amorphous cell of about 72 metal atoms, made self-consistent at the one k-point (¼, ¼, ¼). Each run begins with a rough one in PBEsol, which in a charged cell gives a BRMIX warning, as it starts from neutral atoms. Every run is a single point at a structure that r²SCAN relaxed in our DFT code, in a cell that a learned potential had quenched. A defect's structure is a minimum from a search about one site. It needn't be the lowest there, nor its charge the stable one. The cell has one defect for about 100 O, and a uniform background cancels any charge. Its O are matched to the perfect film's by the least movement, which also names any vacant site, and a distance from the defect is from the nearest of that site and its H. r²SCAN and LAK are meta-GGAs, and HSE06 is a screened hybrid. A quadrupole coupling, as NMR sees it, is C_Q = eQV_zz/h, where V_zz is the largest principal value in size of the electric field gradient at the nucleus, with the atoms at rest and no spin. η is that tensor's asymmetry, from 0 to 1, and near 1 the sign of C_Q means little. Q is 2.85783 for ²H, −25.58 for ¹⁷O, 772 for ¹¹⁵In, 107 for ⁷¹Ga and 122 for ⁶⁷Zn, in mb (Pyykkö, Mol. Phys. 116, 1328, 2018), the last good to 8%. The cores are frozen, so their polarisation is left out. The atoms described are any H, any hydroxyl's O, the nearest metal to any H on metal and, where electrons are trapped, the nearby metal or pair of metals whose spheres gain most s electrons in r²SCAN. Beside an H, those must also match the metals that hold the electrons in our DFT code. If that leaves no O or no metal, the most changed one is added, which is that within 4 Å whose 1s level the defect moves most, up or down. In, Ga and Zn count as bonded to O within 2.65, 2.35 and 2.5 Å, and to H within 2.45, 2.2 and 2.25, and H to O within 1.3.", "film's_making": "The film is modelled by 8 cubic, periodic and stoichiometric cells of 180 atoms, with no surface and no hydrogen of their own. A learned potential cooled each from a melt, at 10 K/ps from 1,900 to 700 K, at no pressure. r²SCAN relaxed the cells to zero pressure, though a cube keeps a shear stress of about 1 GPa, and aged them: it put a vacancy (neutral, and +2) or a proton at each O, or a hydride beside each metal atom, relaxed, undid that and relaxed again, and kept any form that was over 0.04 eV lower with no O–O or metal–metal bond. A wider search can still find lower ones. A sputtered or ALD film isn't made so, and its structure may differ.", "known_errors": "Against PySCF's r²SCAN with all electrons in 11 small molecules, the gradients at In, Ga and Zn were on average 10 to 12% too small with the usual potentials, and 2 to 4% with semicore ones, which free the next s and p shells. With either they were about 4% too small at O, and 3% too large at H. In four cells of amorphous InGaZnO₄, semicore potentials raised In's by 10%, Ga's by 9% and Zn's by 4%. No value here is corrected for that. In five defects' cells with the usual potentials, a cutoff of 600 eV or four k-points moved an element's in r²SCAN by under 1% on average. No larger cell was tried, and no second code has repeated a film.", "lab_check": "Against seven measured couplings of Zn, Ga and O in crystalline oxides and hydroxides, r²SCAN's median miss was 20%, which misses our bar of 15%, LAK's 20% and HSE06's 18%. r²SCAN's were 20 to 26% too small at three Ga, 43% at the one Zn, and up to 17% too large at three O. With semicore potentials, which we tried afterwards, its median miss was 18%. We found none at In or H, or in a film.", "series": "Quadrupole couplings: single H atoms in oxygen vacancies in amorphous In–Ga oxide (In:Ga = 3:1)", "cell": {"name": "cell 1, site 148", "atoms_with_no_defect": "In54 Ga18 O108", "side_Å": 13.27, "film's_density_g/cm³": 6.51}, "charge": "+1", "hydrogen_is": "H on metal", "metals_about_the_vacant_site_in_the_perfect_film": "InGa2", "atoms_within_4_Å_of_the_defect_or_described_below,_by_their_numbers_in_this_cell,_xyz_in_Å": "the vacant site: -0.16 0.03 -0.63; H 179: 0.00 0.00 0.00; Ga 60: 1.75 -0.05 0.17; In 37: -0.69 1.22 1.22; O 142: -0.08 1.45 -2.55; O 97: 1.55 1.41 1.50; O 147: 1.74 -1.85 -0.59; Ga 63: -0.65 -0.17 -3.25; O 125: 0.32 -1.91 2.11; O 126: 2.60 0.83 -1.19; O 149: -2.24 2.08 -0.02; O 115: -1.53 -1.76 -2.63; Ga 58: 1.65 2.12 -2.34; O 108: -1.84 0.28 2.68; O 74: 0.95 -1.07 -3.51; In 19: 0.37 -3.32 0.38; O 77: 2.89 -0.88 1.53; O 75: -3.47 -0.31 0.21; O 111: -2.54 0.60 -3.13; In 16: -3.31 -0.99 -1.77; In 0: -2.56 2.40 -2.04; O 172: -1.71 -3.33 -0.18; O 104: -0.96 3.05 2.09; Ga 55: 1.93 -1.72 2.94; In 26: 1.98 -2.61 -2.57; O 162: 1.90 3.41 -0.95; In 39: -1.33 -1.57 3.41", "nuclei": [{"nucleus": "²H of atom 179", "is": "an H on metal", "neighbours_(and_how_many_O_each_metal_has)": "Ga at 1.76 Å (4 O), In at 1.86 Å (4 O); nearest O at 2.58 and 2.61 Å", "C_Q_MHz": {"r²SCAN": 0.045, "LAK": 0.047, "HSE06": 0.047}, "η": {"r²SCAN": 0.81, "LAK": 0.81, "HSE06": 0.8}}, {"nucleus": "¹⁷O of atom 97", "is": "the most changed O within 4 Å", "neighbours_(and_how_many_O_each_metal_has)": "Ga at 1.98 Å (4 O), In at 2.18 Å (5 O), In at 2.27 Å (4 O), In at 2.53 Å (6 O)", "from_the_defect_Å": 2.58, "in_the_perfect_film": "Ga at 1.91 Å (5 O), In at 2.16 Å (5 O), In at 2.19 Å (5 O)", "moved_from_there_Å": 0.35, "in_the_perfect_film_in_r²SCAN": {"C_Q_MHz": -3.94, "η": 0.9}, "C_Q_MHz": {"r²SCAN": -2.2, "LAK": -2.09, "HSE06": 2.37}, "η": {"r²SCAN": 0.99, "LAK": 0.87, "HSE06": 0.97}}, {"nucleus": "⁷¹Ga of atom 60", "is": "the nearest metal to an H on metal", "neighbours": "O at 1.84, 1.95, 1.96 and 1.98 Å; H at 1.76 Å; nearest metal In at 2.95 Å", "from_the_defect_Å": 1.76, "in_the_perfect_film": "O at 1.87, 1.91, 1.93, 1.93 and 2.12 Å; nearest metal In at 2.97 Å", "moved_from_there_Å": 0.2, "in_the_perfect_film_in_r²SCAN": {"C_Q_MHz": -14.2, "η": 0.58}, "C_Q_MHz": {"r²SCAN": 11.2, "LAK": 10.8, "HSE06": 11.8}, "η": {"r²SCAN": 0.36, "LAK": 0.36, "HSE06": 0.35}}], "other_atoms_within_4_Å": {"columns": "the atom (and its neighbours), its distance from the defect in Å, C_Q in MHz in the perfect film in r²SCAN, the same here in r²SCAN, LAK and HSE06, and η here in r²SCAN", "rows": ["In 37 (4 O and 1 H, was 5 O) 1.86 -157 -242 -241 -255 0.34", "O 142 (Ga2, was InGa2) 2.39 4.56 -4.52 -4.25 -4.74 0.75", "O 147 (In3Ga) 2.61 2.58 3.08 2.93 3.20 0.54", "Ga 63 (5 O) 2.67 -17.8 33.9 34.1 34.9 0.28", "O 125 (In2Ga) 2.86 4.88 4.97 4.73 5.13 0.34", "O 126 (Ga3) 2.94 3.72 4.37 4.08 4.60 0.61", "O 149 (In4) 2.98 3.27 3.64 3.49 3.75 0.58", "O 115 (InGa2) 3.01 3.99 3.56 3.40 3.67 0.64", "Ga 58 (5 O) 3.26 16.4 9.2 9.2 9.6 0.73", "O 108 (In3) 3.26 6.05 5.83 5.45 6.10 0.53", "O 74 (In2Ga) 3.28 5.86 6.20 5.82 6.46 0.29", "In 19 (6 O) 3.36 203 181 177 191 0.55", "O 77 (In2Ga2) 3.39 2.35 -1.77 -1.77 -1.73 0.85", "O 75 (In2Ga) 3.43 5.53 5.80 5.45 6.00 0.67", "O 111 (In3Ga) 3.50 2.06 -2.50 -2.40 -2.61 0.80", "In 16 (5 O) 3.50 -231 -197 -193 -206 0.58", "In 0 (5 O) 3.66 180 317 314 332 0.55", "O 172 (In2Ga) 3.73 4.51 4.54 4.23 4.75 0.55", "O 104 (In2Ga) 3.82 5.65 5.77 5.39 6.01 0.22", "Ga 55 (4 O) 3.91 35.2 32.3 32.3 33.3 0.29", "In 26 (6 O) 3.92 -243 -185 -183 -195 0.80", "O 162 (In2Ga) 3.98 -4.25 -4.49 -4.17 -4.73 0.90", "In 39 (5 O) 3.98 -224 -263 -261 -275 0.71"]}, "run_times": ["r²SCAN ground state, with core levels and field gradients, in VASP, 2 runs (180 atoms): 564 to 640 s each on 16 vCPUs (AMD EPYC, Intel Xeon).", "LAK ground state, with core levels and field gradients, in VASP (180 atoms): 832 s on 16 vCPUs (Intel Xeon).", "HSE06 ground state, with core levels and field gradients, in VASP (180 atoms): 1,787 s on 16 vCPUs (Intel Xeon)."]}